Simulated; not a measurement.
{"formula": "Hf2Rh5Al", "space_group": "Pbam", "property": "relaxed structure and formation energy", "method": {"name": "r²SCAN", "program": "dft", "known_error": "On alloys and other crystals with few anions or none in our tests, it missed measured formation enthalpies by 0.05 eV per atom and volumes by 1.5% on average. Its competing phases and elements may have used any of our builds. Put on one zero, their energies agreed within 0.13 meV per atom in nine of ten, but about one magnetic run in fifty ended in another state."}, "notes": ["A learned potential took the relaxation's first steps, and DFT finished it. No distortion of lower symmetry was looked for, except any that an order of spins or orbitals brings, so the crystal may be unstable against one.", "The values with spin–orbit coupling rest on a further run, with no atom moved. All the others leave it out.", "The hull is built from a list of measured and predicted phases of these elements, in the same method. Most of those were relaxed by a learned potential and then loosely by DFT, which in a few left the potential's cell as it was.", "In our tests the cohesive energies of 22 transition metals missed by 0.4 eV per atom on average, and a compound carries its elements' errors in proportion.", "The states at the Fermi level are averaged over about 0.1 eV.", "A label such as Rh1 counts that element's sites, in the structure's order.", "The formation energy is relative to hcp Hf, fcc Rh and fcc Al.", "Our list of phases has no other structure of this formula, so none was compared."], "structure": {"cell": {"a": 5.481, "b": 10.814, "c": 4.069}, "sites": [["Hf", "4g", 0.1802, 0.1394, 0], ["Rh", "2b", 0, 0, 0.5], ["Rh", "4g", 0.1864, 0.3923, 0], ["Rh", "4h", 0.0704, 0.7449, 0.5], ["Al", "2d", 0, 0.5, 0.5]], "relaxed_in": "r²SCAN", "before_relaxation": {"source": "a guess, made by putting other elements into another crystal's structure, and relaxing or resizing it with learned potentials", "space_group": "Pbam", "cell": {"a": 5.487, "b": 10.75, "c": 4.09}, "sites": [["Hf", "4g", 0.173, 0.14, 0], ["Rh", "2b", 0, 0, 0.5], ["Rh", "4g", 0.1801, 0.3931, 0], ["Rh", "4h", 0.0826, 0.7437, 0.5], ["Al", "2d", 0, 0.5, 0.5]]}}, "values": {"formation_energy_eV_per_atom": -1.009, "energy_above_hull_meV_per_atom": 0, "cohesive_energy_eV_per_atom": 6.45, "band_gap_eV": 0.0, "states_at_fermi_level_per_eV_per_atom": 0.53, "unenhanced_sommerfeld_coefficient_mJ_per_K2_per_mol_of_atoms": 1.26, "density_g_per_cm3": 12.37, "volume_Å3_per_atom": 15.07, "magnetic_order": "none", "formation_energy_with_spin_orbit_eV_per_atom": -1.01, "band_gap_with_spin_orbit_eV": 0.0, "states_at_fermi_level_with_spin_orbit_per_eV_per_atom": 0.54, "dimensions_of_bonding": 3, "is_polar": false, "nearest_neighbours_Å": {"Rh–Al": 2.56, "Hf–Rh": 2.7}, "neighbours": {"Hf": "10 Rh at 2.70 to 2.80 Å and 2 Al at 3.08 Å [cuboctahedron]", "Rh1": "4 Hf at 2.72 Å, 2 Al at 2.74 Å and 6 Rh (2 at 2.79 and 4 at 2.91 Å) [cuboctahedron]", "Rh2": "2 Al at 2.56 Å, 4 Hf (2 at 2.73, 1 at 2.77 and 1 at 2.80 Å) and 7 Rh (2 at 2.88, 4 at 2.91 and 1 at 3.10 Å)", "Rh3": "1 Al at 2.68 Å, 4 Hf (2 at 2.70 and 2 at 2.76 Å) and 7 Rh at 2.74 to 2.91 Å [cuboctahedron]", "Al": "8 Rh (4 at 2.56, 2 at 2.68 and 2 at 2.74 Å) and 4 Hf at 3.08 Å [cuboctahedron]"}, "shortest_distances_of_other_pairs_Å": {"Hf–Hf": 3.61}, "lowest_mixture_of_other_formulas": [{"formula": "Hf3Rh5", "space_group": "Pbam", "share_of_atoms": 0.5, "formation_energy_eV_per_atom": -0.945, "structure_is_from": "the Materials Project"}, {"formula": "RhAl", "space_group": "Pm-3m", "share_of_atoms": 0.25, "formation_energy_eV_per_atom": -1.167, "structure_is_from": "the Materials Project"}, {"formula": "HfRh3", "space_group": "Pm-3m", "share_of_atoms": 0.25, "formation_energy_eV_per_atom": -0.779, "structure_is_from": "the Materials Project"}], "energy_above_that_mixture_meV_per_atom": -50}, "notes_on_the_results": {"notes": ["The relaxed crystal is itself among the listed phases, one built by analogy with a form of Ti₂Rh₅Al.", "No lower state came from starting with parallel spins."]}, "run_times": {"relaxation_and_ground_state": ["The learned potential PET-MAD, first guess at the structure, which DFT may not use (16 atoms): 10 s on 4 vCPUs (AMD EPYC).", "r²SCAN single point, 2 runs (16 atoms): 30 s (140 k-points, light settings) and 40 s (48 k-points, spin-polarised) on 4 vCPUs (Intel Xeon).", "r²SCAN single point, 3 runs (16 atoms): from 11 s (140 k-points, spin-polarised, light settings) to 23 s (378 k-points) on 16 vCPUs (Intel Xeon), summing to 55 s.", "r²SCAN relaxation (16 atoms, 168 k-points, 5 steps): 28 s on 16 vCPUs (Intel Xeon).", "r²SCAN single point with band energies (16 atoms, 180 k-points, bands at 183 k-points): 22 s on 16 vCPUs (Intel Xeon).", "r²SCAN single point with density of states (16 atoms, 108 k-points, 864-point k-mesh for the density of states): 42 s on 16 vCPUs (Intel Xeon).", "r²SCAN+SOC single point with density of states (16 atoms, 108 k-points, 864-point k-mesh for the density of states): 54 s on 16 vCPUs (AMD EPYC).", "Together these used 59 vCPU-minutes."]}}